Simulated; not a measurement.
{"material": "amorphous Ca₀.₇Ti₀.₃O₀.₇₉N₀.₃₄ on GaN", "family": "amorphous insulators on GaN and silicon carbide", "design": {"channel": "GaN", "host": "Ca", "guest": "Ti", "share": 0.3, "nitrogen": 0.3}, "what": "one cell of amorphous Ca₀.₇Ti₀.₃O₀.₇₉N₀.₃₄", "formula": "Ca37Ti16N18O42", "method": "Quenched from the melt with the learned potential PET-MAD, which also gave the vibrations, and relaxed with its cell in r²SCAN (our DFT code). The gap with vibrations is from one snapshot, so its difference from the gap at rest is noisy. A gap is at Γ. It passes over one filled level for every 20 anions, and up to as many empty ones that are spread over fewer than ten atoms. The optical permittivity is from r²SCAN in VASP.", "check_against_measurements": {"summary": "Barriers for holes were compared with 18 photoemission values from three groups, mostly of simple oxides on GaN. A change of insulator within one group's values was 0.63 eV off, against 1.03 eV for predicting no change, but among the metal oxides alone it was hardly better than predicting no change. Barriers for electrons failed the same check (1.6 eV off, no better than no change), and oxynitrides, the interface's own dipole and the other properties are unchecked.", "properties": {"barrier for holes": {"bar": "missed, with an error in a change of 0.63 eV, where 0.5 was allowed and predicting no change gives 1.03", "least_change_taken_as_resolved": "0.65 eV"}}, "failed": {"barrier for electrons": "an error in a change of 1.63 eV, against a bar of 0.50 and 1.60 for predicting no change"}}, "known_limit": "Against 12 measured cases on GaN and SiC, ten of this method's conduction edges were within about 0.8 eV, as often high as low. MgO's was about 3 eV too low, and that of an oxide of Al and Ti 1.5 eV too high. So a change in the barrier for electrons between insulators was no better than predicting none.", "caveats": ["By our own rule, a cell is partly crystallised if its cations' strongest Bragg peak is over half a perfect crystal's. Glassy ones have 0.15 to 0.4 of it, and some lie between.", "The hybrid's gaps of these glasses can miss those of real films by about 2 eV either way. Silica's is 9.9 eV against a measured 8.9 (Afanas'ev and Stesmans, 2000), and MgO's barriers on GaN are 2.3 eV for holes and 0.1 for electrons, against a measured 1.2 and 2.8 (Supardan and colleagues, 2019)."], "quench_ps": 13.8, "partly_crystallised": false, "density_g_cm3": 2.972, "optical_permittivity_zz": 3.951, "gap_ev": {"r2scan": 3.04, "hse06": 3.847, "dielectric_dependent_pbe0": 4.602, "dielectric_dependent_pbe0_with_vibrations": 4.429}, "cations": {"Ca": {"anions_around": 5.351, "median_bond_angstrom": 2.388}, "Ti": {"anions_around": 4.188, "median_bond_angstrom": 1.877}}, "largest_force_left_ev_angstrom": 0.032, "structure_from_learned_potential": {"lattice_angstrom": [[12.052, 0.0, 0.0], [0.0, 12.052, 0.0], [0.0, 0.0, 12.052]], "sites_fractional": [["O", 0.6177, 0.6582, 0.7148], ["O", 0.6844, 0.7622, 0.3407], ["Ti", 0.9556, 0.2558, 0.6265], ["Ca", 0.2936, 0.794, 0.5392], ["Ca", 0.7046, 0.545, 0.0424], ["O", 0.7116, 0.8285, 0.5736], ["N", 0.5175, 0.8817, 0.9051], ["Ca", 0.2915, 0.53, 0.4193], ["Ca", 0.4587, 0.5919, 0.1469], ["N", 0.2377, 0.0932, 0.2407], ["Ca", 0.6522, 0.0568, 0.2343], ["O", 0.6477, 0.5958, 0.209], ["O", 0.409, 0.6676, 0.4754], ["Ca", 0.3753, 0.0729, 0.536], ["Ca", 0.6202, 0.1539, 0.8083], ["Ca", 0.106, 0.9029, 0.0304], ["Ca", 0.2851, 0.3732, 0.1893], ["O", 0.4093, 0.4199, 0.5316], ["Ca", 0.331, 0.8385, 0.1859], ["O", 0.0724, 0.6673, 0.7602], ["N", 0.4244, 0.13, 0.9006], ["O", 0.6889, 0.5829, 0.5037], ["Ca", 0.2283, 0.3138, 0.58], ["Ca", 0.1302, 0.4056, 0.851], ["O", 0.1697, 0.9143, 0.6482], ["N", 0.2962, 0.9248, 0.9844], ["Ti", 0.0932, 0.6897, 0.3558], ["Ca", 0.5051, 0.2437, 0.0482], ["O", 0.8247, 0.2213, 0.5551], ["O", 0.6655, 0.3703, 0.3609], ["O", 0.4403, 0.9149, 0.6028], ["N", 0.9796, 0.9475, 0.5021], ["Ti", 0.8649, 0.391, 0.8752], ["Ti", 0.3971, 0.1036, 0.2483], ["O", 0.9926, 0.9485, 0.1854], ["Ca", 0.3889, 0.7286, 0.9327], ["Ca", 0.81, 0.5853, 0.339], ["N", 0.4296, 0.4034, 0.7837], ["O", 0.0272, 0.1896, 0.3208], ["Ti", 0.4704, 0.3408, 0.648], ["N", 0.9934, 0.1139, 0.6763], ["O", 0.1006, 0.3573, 0.1495], ["Ca", 0.0239, 0.7855, 0.6239], ["Ti", 0.4367, 0.9868, 0.9794], ["O", 0.428, 0.2502, 0.214], ["O", 0.9043, 0.4814, 0.4536], ["N", 0.9514, 0.3545, 0.7517], ["Ti", 0.9683, 0.3897, 0.0875], ["Ca", 0.0083, 0.5184, 0.6081], ["Ca", 0.4511, 0.5997, 0.6397], ["Ti", 0.3813, 0.4677, 0.9191], ["O", 0.7204, 0.9034, 0.1638], ["Ti", 0.7432, 0.3447, 0.2323], ["O", 0.2319, 0.3293, 0.376], ["Ti", 0.6534, 0.7633, 0.1885], ["N", 0.252, 0.5554, 0.9015], ["O", 0.5048, 0.7733, 0.1913], ["Ca", 0.8313, 0.8598, 0.4044], ["Ca", 0.4816, 0.3312, 0.3702], ["O", 0.7072, 0.9978, 0.77], ["Ca", 0.8977, 0.7986, 0.1446], ["N", 0.3425, 0.3387, 0.991], ["O", 0.6199, 0.3468, 0.6552], ["Ca", 0.0303, 0.3948, 0.3485], ["N", 0.9077, 0.2708, 0.0016], ["O", 0.5093, 0.5476, 0.9673], ["N", 0.7211, 0.3094, 0.8858], ["O", 0.1946, 0.4849, 0.6722], ["O", 0.7887, 0.5265, 0.8667], ["Ti", 0.7512, 0.2413, 0.02], ["O", 0.4132, 0.4859, 0.2881], ["Ca", 0.3125, 0.9153, 0.7683], ["Ca", 0.8585, 0.1423, 0.3904], ["Ca", 0.6949, 0.9247, 0.9662], ["Ca", 0.5536, 0.6099, 0.3761], ["N", 0.9858, 0.4805, 0.9693], ["O", 0.1994, 0.2282, 0.8362], ["Ca", 0.0146, 0.1659, 0.8575], ["Ca", 0.0958, 0.9607, 0.332], ["O", 0.3054, 0.6835, 0.0994], ["Ca", 0.6245, 0.4701, 0.807], ["O", 0.0194, 0.7396, 0.0208], ["Ca", 0.9752, 0.1288, 0.1441], ["O", 0.4723, 0.0332, 0.1307], ["O", 0.0732, 0.0764, 0.9969], ["O", 0.661, 0.3536, 0.1014], ["Ca", 0.9297, 0.6508, 0.8809], ["Ti", 0.2153, 0.6147, 0.7605], ["O", 0.1934, 0.8012, 0.3246], ["Ca", 0.1431, 0.6057, 0.0644], ["O", 0.1382, 0.5618, 0.2924], ["N", 0.3254, 0.7182, 0.7304], ["Ti", 0.1758, 0.1848, 0.3551], ["O", 0.0516, 0.3296, 0.5364], ["O", 0.1195, 0.6701, 0.5039], ["Ti", 0.7282, 0.6815, 0.6123], ["O", 0.6677, 0.114, 0.0035], ["Ca", 0.2386, 0.1378, 0.023], ["O", 0.8713, 0.6669, 0.6549], ["Ti", 0.3523, 0.245, 0.8277], ["O", 0.7427, 0.7261, 0.053], ["Ca", 0.5766, 0.9086, 0.4499], ["Ca", 0.8122, 0.024, 0.6176], ["Ca", 0.5799, 0.8618, 0.7239], ["N", 0.1878, 0.1054, 0.4868], ["N", 0.4749, 0.0697, 0.3723], ["O", 0.7311, 0.0126, 0.4125], ["Ti", 0.0854, 0.028, 0.5817], ["O", 0.9465, 0.7225, 0.3185], ["N", 0.7885, 0.2038, 0.2138], ["N", 0.3916, 0.2117, 0.6709], ["O", 0.868, 0.4427, 0.2043], ["Ca", 0.7489, 0.3968, 0.5264]]}, "structure_after_r2scan": {"lattice_angstrom": [[11.931, -0.383, 0.224], [-0.383, 12.043, -0.216], [0.224, -0.216, 12.36]], "sites_fractional": [["O", 0.6207, 0.6588, 0.6967], ["O", 0.777, 0.7494, 0.2852], ["Ti", 0.9471, 0.2539, 0.636], ["Ca", 0.3112, 0.7836, 0.5371], ["Ca", 0.7032, 0.5454, 0.0371], ["O", 0.7054, 0.835, 0.55], ["N", 0.503, 0.9173, 0.8821], ["Ca", 0.2938, 0.5062, 0.4425], ["Ca", 0.4422, 0.5624, 0.1346], ["N", 0.2072, 0.0893, 0.2418], ["Ca", 0.6312, 0.0498, 0.2068], ["O", 0.6118, 0.61, 0.1821], ["O", 0.4129, 0.6427, 0.4923], ["Ca", 0.3649, 0.0656, 0.5239], ["Ca", 0.6089, 0.1323, 0.8273], ["Ca", 0.1254, 0.9219, 0.0535], ["Ca", 0.2677, 0.3834, 0.2133], ["O", 0.4028, 0.3818, 0.5341], ["Ca", 0.3876, 0.8329, 0.217], ["O", 0.0649, 0.6627, 0.7523], ["N", 0.4146, 0.1592, 0.9241], ["O", 0.6906, 0.5875, 0.4757], ["Ca", 0.219, 0.2961, 0.581], ["Ca", 0.1285, 0.4145, 0.8423], ["O", 0.1784, 0.9188, 0.6335], ["N", 0.2805, 0.932, 0.9457], ["Ti", 0.1368, 0.6756, 0.3577], ["Ca", 0.4922, 0.2968, 0.0397], ["O", 0.813, 0.2166, 0.5699], ["O", 0.6748, 0.3341, 0.368], ["O", 0.4477, 0.9204, 0.5827], ["N", 0.9806, 0.9368, 0.5122], ["Ti", 0.8623, 0.3901, 0.8835], ["Ti", 0.371, 0.1031, 0.2355], ["O", 0.9757, 0.9395, 0.2227], ["Ca", 0.376, 0.7546, 0.9245], ["Ca", 0.8479, 0.5944, 0.3569], ["N", 0.4136, 0.3851, 0.787], ["O", 0.9992, 0.193, 0.3414], ["Ti", 0.4666, 0.3248, 0.6509], ["N", 0.995, 0.1179, 0.6808], ["O", 0.0934, 0.3186, 0.1445], ["Ca", 0.0303, 0.7775, 0.6105], ["Ti", 0.4134, 0.0033, 0.9744], ["O", 0.4044, 0.2479, 0.1945], ["O", 0.9075, 0.4716, 0.4609], ["N", 0.9483, 0.3536, 0.7607], ["Ti", 0.9716, 0.3815, 0.09], ["Ca", 0.0105, 0.5168, 0.6115], ["Ca", 0.446, 0.5854, 0.6484], ["Ti", 0.3786, 0.4827, 0.9129], ["O", 0.6525, 0.8903, 0.1226], ["Ti", 0.7453, 0.3451, 0.2326], ["O", 0.2159, 0.3218, 0.3824], ["Ti", 0.6718, 0.7579, 0.1844], ["N", 0.2571, 0.5747, 0.8882], ["O", 0.5425, 0.7905, 0.2958], ["Ca", 0.8502, 0.8936, 0.3775], ["Ca", 0.4784, 0.313, 0.3588], ["O", 0.7112, 0.9897, 0.7675], ["Ca", 0.928, 0.7686, 0.1609], ["N", 0.3336, 0.404, 0.0299], ["O", 0.6138, 0.3673, 0.6549], ["Ca", 0.0276, 0.3871, 0.3568], ["N", 0.8981, 0.2743, 0.996], ["O", 0.5212, 0.5467, 0.9498], ["N", 0.7066, 0.3146, 0.8993], ["O", 0.2088, 0.4934, 0.6655], ["O", 0.8026, 0.5303, 0.8719], ["Ti", 0.7421, 0.2411, 0.0253], ["O", 0.4169, 0.4773, 0.2989], ["Ca", 0.3144, 0.9264, 0.7558], ["Ca", 0.8079, 0.176, 0.391], ["Ca", 0.6832, 0.9211, 0.9476], ["Ca", 0.545, 0.6169, 0.3658], ["N", 0.9981, 0.4805, 0.9824], ["O", 0.1889, 0.2409, 0.8551], ["Ca", 0.0063, 0.1572, 0.8671], ["Ca", 0.1082, 0.9337, 0.3437], ["O", 0.3393, 0.7005, 0.099], ["Ca", 0.635, 0.4778, 0.804], ["O", 0.058, 0.7431, 0.0347], ["Ca", 0.9671, 0.1184, 0.1676], ["O", 0.4348, 0.0036, 0.133], ["O", 0.0592, 0.08, 0.012], ["O", 0.6598, 0.363, 0.1135], ["Ca", 0.9503, 0.654, 0.9074], ["Ti", 0.2158, 0.6263, 0.7526], ["O", 0.2375, 0.798, 0.3435], ["Ca", 0.17, 0.6085, 0.0615], ["O", 0.1665, 0.5422, 0.2889], ["N", 0.3321, 0.7293, 0.7221], ["Ti", 0.1506, 0.178, 0.3604], ["O", 0.0473, 0.3331, 0.5494], ["O", 0.139, 0.6534, 0.5023], ["Ti", 0.725, 0.6893, 0.5857], ["O", 0.668, 0.1051, 0.0045], ["Ca", 0.21, 0.193, 0.0397], ["O", 0.8685, 0.6684, 0.6108], ["Ti", 0.3424, 0.2342, 0.8224], ["O", 0.7769, 0.7191, 0.0597], ["Ca", 0.5749, 0.9144, 0.4358], ["Ca", 0.8177, 0.0152, 0.6216], ["Ca", 0.5711, 0.8594, 0.7059], ["N", 0.1808, 0.1083, 0.4862], ["N", 0.4533, 0.092, 0.3553], ["O", 0.722, 0.0155, 0.3702], ["Ti", 0.0842, 0.0256, 0.5849], ["O", 0.0023, 0.7206, 0.3258], ["N", 0.7831, 0.2079, 0.1971], ["N", 0.3897, 0.1861, 0.6802], ["O", 0.8803, 0.4416, 0.2145], ["Ca", 0.7426, 0.4039, 0.5256]]}, "run_times": ["r²SCAN and HSE06 on the channel's crystal in our DFT code (4 atoms): 11 s on 16 vCPUs (Intel Xeon).", "melt, quench and vibrations of the glass with PET-MAD, 6 runs (113 atoms): 1,078 to 2,360 s each on 4 vCPUs (AMD EPYC, Intel Xeon).", "r²SCAN relaxation of the glass in our DFT code, 6 runs (113 atoms): 235 to 1,041 s each on 16 vCPUs (Intel Xeon).", "levels of the glass in our DFT code, once with HSE06 and twice with dielectric-dependent PBE0, 6 runs (113 atoms): 518 to 811 s each on 16 vCPUs (Intel Xeon).", "melt and quench of the insulator on the channel with PET-MAD, 10 runs (297 atoms): 573 to 1,589 s each on 16 vCPUs (AMD EPYC, Intel Xeon).", "r²SCAN relaxation of the stack in our DFT code, 10 runs (387 atoms): 512 to 1,452 s each on 16 vCPUs (Intel Xeon)."]}